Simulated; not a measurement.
{"formula": "ZrTiS4", "space_group": "P-3m1", "property": "orbital make-up of the electronic states", "method": {"name": "r²SCAN+rVV10, with Löwdin's projections of the states", "program": "our DFT code", "known_error": "In our tests on 61 crystals, our DFT code and VASP agreed within 0.05 eV on a centre and 1 point on a share nine times in ten, but another choice of orbitals often changes a share by 10 to 60% of itself, and typically moves a centre by 0.1 eV, or by 0.3 for an early metal's d and 0.7 for a metal's p."}, "notes": ["Our DFT code projects the states on free atoms' orbitals, made orthogonal by Löwdin's method, and our own script averages over energy, so counts and shares are approximate.", "A shell's centre is the mean energy of the middle 80% of its filled states, over all its element's atoms, and its marks are the means around their 10% and 90% points. Its count includes its share of the bonds, so a formally empty shell has one too.", "Energies are from the valence-band top, and states are counted down to −17 eV. A shell may have gaps between its marks, so its centre is a mean and needn't be a level. Weight in a distant band can pull a mark far out, and the centre too.", "The shares of the highest filled and the lowest empty state are means over any states that are degenerate with them. Those within 0.3 eV can differ, since a flatter band nearby can outweigh that state.", "The rest of the states lies in shells that aren't named, such as most elements' outer s, or in no orbital, as between the atoms. Most metals' empty p shells aren't projected on, so their neighbours' counts and shares take in part of that weight."], "caution": "The crystal's structure or ground state is in some doubt; see the notes after the results.", "values": {"filled_shells": {"Zr 4d": {"electrons_per_atom": 2.7, "centre_eV": null, "lower_mark_eV": null, "upper_mark_eV": -1.8}, "Ti 3d": {"electrons_per_atom": 2.5, "centre_eV": null, "lower_mark_eV": null, "upper_mark_eV": -1.6}, "S 3p": {"electrons_per_atom": 4.6, "centre_eV": -2.68, "lower_mark_eV": -4.3, "upper_mark_eV": -1.0}}, "shares_within_0.3_eV_of_the_valence_band_top_percent": {"S 3p": 95, "Ti 3d": 2, "Zr 4d": 1, "the rest": 2}, "shares_within_0.3_eV_of_the_conduction_band_bottom_percent": {"Ti 3d": 80, "S 3p": 13, "Zr 4d": 3, "the rest": 5}, "shares_of_the_highest_filled_state_percent": {"S 3p": 98, "the rest": 2}, "shares_of_the_lowest_empty_state_percent": {"Ti 3d": 73, "S 3p": 12, "Zr 4d": 10, "the rest": 5}}, "structure": {"cell": {"a": 3.553, "c": 11.576}, "sites": [["Zr", "1a", 0, 0, 0], ["Ti", "1b", 0, 0, 0.5], ["S", "2d", "1/3", "2/3", 0.1294], ["S", "2d", "1/3", "2/3", 0.6164]], "relaxed_in": "r²SCAN+rVV10", "starting_structure": "a calculated one from the Materials Project"}, "ground_state": {"method": "r²SCAN+rVV10", "program": "our DFT code", "energy_above_hull_meV_per_atom": 32, "magnetic_order": "none"}, "notes_on_the_results": {"notes": ["Part of Zr 4d lies far down, among the s bands, which pull its lower mark down to −10.5 eV, and can pull its centre too, which comes out at −3.72 eV, so neither is given as a value.", "Part of Ti 3d lies far down, among the s bands, which pull its lower mark down to −7.7 eV, and can pull its centre too, which comes out at −3.05 eV, so neither is given as a value.", "The remaining notes are on the crystal's structure and ground state.", "Another structure of this formula, one built by analogy in space group P2/m, lies 9 meV per atom below the crystal.", "At its size, the gap in r²SCAN+rVV10 is typically 20 to 40% too narrow, by our tests, and can be under half the real one."]}, "run_times": {"this_property": ["Our DFT code, r²SCAN+rVV10 single point with density of states (6 atoms, 300 k-points, 1,620-point k-mesh for the density of states): 8 s on 16 vCPUs (AMD EPYC)."]}}